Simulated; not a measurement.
{"formula": "Ag2BiInS4", "space_group": "Pmn2_1", "property": "lattice thermal conductivity", "of": {"temperature_K": 600}, "method": {"name": "the phonons' Boltzmann equation with three-phonon, four-phonon and isotope scattering, and wave-like tunnelling between branches, on forces from r²SCAN+rVV10", "program": "The DFT code, phono3py 4.13 and FourPhonon 1.3, with our own scripts for the force constants", "known_error": "In our tests near 300 K, some in PBEsol, crystals that were too anharmonic for this method or had imaginary modes came out at 0.3 to 4 times the measured value."}, "notes": ["The crystal is taken as perfectly ordered, and any mixing of its elements on one kind of site, as in a solid solution, would usually lower the conductivity, and greatly if their masses differ widely.", "Wavevectors q are in the reciprocal axes of the conventional cell.", "The vibrations are calculated without spin–orbit coupling, which can shift them with such heavy atoms.", "The remaining notes are on the crystal's structure and ground state.", "r²SCAN+rVV10 puts Cu's and Ag's filled d levels too high, so such a compound's gap is typically 0.6 to 1.1 eV too narrow, and can close.", "With spin–orbit coupling a gap in r²SCAN+rVV10 is usually too narrow, so it needn't be nearer the real one than the gap without."], "caution": "Some of these results are doubtful; see the notes after them.", "values": {"conductivity_W_per_m_K": null}, "structure": {"cell": {"a": 9.318, "b": 6.651, "c": 6.427}, "sites": [["Ag", "4b", 0.2557, 0.1907, 0], ["Bi", "2a", 0, 0.2741, 0.4865], ["In", "2a", 0, 0.6592, 1.0076], ["S", "2a", 0, 0.3036, 0.8916], ["S", "2a", 0, 0.6571, 0.3984], ["S", "4b", 0.2211, 0.8192, 0.8943]], "relaxed_in": "r²SCAN+rVV10", "starting_structure": "a calculated one from the Alexandria database"}, "ground_state": {"method": "r²SCAN+rVV10", "program": "dft", "energy_above_hull_meV_per_atom": 76, "magnetic_order": "none"}, "notes_on_the_results": {"notes": ["The conductivity isn't settled, since in displacements as large as thermal motion's at 600 K the cubic forces are 35.2% of the harmonic ones, and we trust force constants of the lattice at rest only up to 30%. The fitted force constants give no imaginary phonon.", "Its phonons' widths are on average 16.6% of their frequencies, counting none as over 100%, where we trust this perturbation theory only up to 8%. Without four-phonon scattering, whose calculated rates are unsure once they are so high, the mean width would be 9.6%. The solution itself came to 0.36 W/(m K), as a mean over directions. That and the figures below may be far off, and count as no values. In our tests, crystals that were too anharmonic mostly came out at 0.4 to 0.9 times their measured conductivities, but CuI at 4 times. The force constants were fitted to the forces in 86 randomly displaced supercells, with Born charges found by perturbation theory with r²SCAN.", "By direction, the solution came to 0.48 W/(m K) along a, 0.28 along b and 0.33 along c.", "The heat capacity is 1.64 MJ/(m³ K). In displacements as large as classical thermal motion's, the cubic forces are 35% of the harmonic ones. The strongest bonds set that figure, which says little of a loosely held atom. Over all the modes, most of which carry little heat, the phonons' widths are on average 16.6% of their frequencies, and would be 9.6% without four-phonon scattering. Four-phonon collisions make 36% of the scattering of those that carry the heat.", "Half of the heat is carried by phonons below 22 cm⁻¹, and nine tenths below 166, in a spectrum that reaches 366. Half is carried by free paths of over 1.4 nm, in modes that hold 1.2% of the heat capacity. Half is carried by phonons that are faster than 1.2 km/s, and half by those that live longer than 1.7 ps. These medians follow whichever modes still carry the heat, so more scattering can raise them.", "By frequency, in steps of 25 cm⁻¹ from zero, the shares of the heat are 53, 18, 11, 3, 4, 0, 3, 2 and 1%, with 5% above 225. By branch, counted from the lowest at each wavevector, the first 6 carry 17, 26, 13, 2, 2 and 2%, and the other 42 together 39%.", "These are the 8 modes with the largest shares of the heat on this mesh of 405 wavevectors, each with its number of equivalent wavevectors, its frequency, speed and lifetime, and their joint share: branch 3 at q = (0, 0, 1/9), ×2, 19 cm⁻¹, 3.1 km/s, 7.6 ps, 4.7%; branch 1 at q = (1/5, 0, 0), ×2, 11 cm⁻¹, 1.6 km/s, 17 ps, 4.0%; branch 2 at q = (0, 1/9, 0), ×2, 8 cm⁻¹, 1.4 km/s, 25 ps, 3.3%; branch 2 at q = (1/5, 0, 0), ×2, 12 cm⁻¹, 1.6 km/s, 13 ps, 2.9%; branch 2 at q = (0, 0, 1/9), ×2, 8 cm⁻¹, 1.3 km/s, 25 ps, 2.8%; branch 3 at q = (0, 1/9, 0), ×2, 15 cm⁻¹, 2.4 km/s, 7.4 ps, 2.7%; branch 2 at q = (0, 1/9, 1/9), ×4, 11 cm⁻¹, 1.4 km/s, 12 ps, 2.6%; branch 2 at q = (1/5, 1/9, 0), ×4, 13 cm⁻¹, 1.4 km/s, 9.5 ps, 2.3%. The modes nearest Γ also stand for the longer waves that the mesh misses, so their shares, and those of the lowest frequencies, depend on the mesh. The four-phonon rates are sampled at random, so the lifetime and share of a mode that is scattered mostly that way can be far off.", "It would be 25% higher without four-phonon scattering, the same with one isotope of each element, and the same by relaxation times, which treat every collision as resisting the flow. Tunnelling between modes gives 64% of it, or 0.23 W/(m K), which is left out of the shares of the heat above. Our own correction for the longest sound waves, which phono3py's mesh samples poorly, gives 5% of the conductivity. In grains of 100 nm, whose walls scatter every phonon, it is 0.35 W/(m K), or 97% as much. That includes 0.23 W/(m K) of tunnelling, which was calculated again with the walls' scattering added to the modes' widths. Of the heat in those grains, tunnelling aside, half is carried below 27 cm⁻¹ and nine tenths below 170, and the lowest three branches carry 52%. With tunnelling, the conductivity within such a grain is 0.47 W/(m K) along a, 0.27 along b and 0.32 along c. Tunnelling isn't calculated again for the mean values without four-phonon scattering and with one isotope of each element, but is held at 0.23 W/(m K).", "By the fitted force constants, the lowest optical mode at Γ is 29 cm⁻¹, moving the atoms mostly along a, with 75% of its kinetic energy on Ag and 13% on S; and the lowest mode of the waves that double the cell, at q = (0, 0, 1/2), is 14 cm⁻¹, with 51% of its kinetic energy on Bi, 18% on Ag, 15% on In and 15% on S. Under 40 cm⁻¹ the fit can be off by tens of cm⁻¹, and can hide a weak instability. A mode can be low because its atoms are heavy, so these shares needn't show which atom is held most loosely.", "At 600 K its phonons are strongly damped. Heat then also shifts their frequencies, which is left out, and can change the value by a third or more.", "A separate calculation of its harmonic spectrum, by frozen waves, found no imaginary mode at its own wavevectors."]}, "run_times": {"this_property": ["Drawing of randomly displaced supercells: 2 s on 4 vCPUs (AMD EPYC).", "r²SCAN+rVV10 single point, 90 runs: from 6 s (64 atoms, 4 k-points) to 66 s (80 atoms, 2×2×2 k-mesh) on 16 vCPUs, summing to 35 min.", "r²SCAN DFPT permittivity and Born charges with their ground state (16 atoms, 36 k-points, 144-point k-mesh for the density and further k-points of its own for the field's response): 2.4 min on 16 vCPUs (Intel Xeon).", "phono3py and FourPhonon, phonon Boltzmann transport with three-phonon scattering and randomly sampled four-phonon processes, after a fit of force constants to given forces (16 atoms, 405 three-phonon q-points): 5.0 min on 16 vCPUs (AMD EPYC).", "Together these used 11 vCPU-hours."]}}